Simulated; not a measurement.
{"formula": "TlY(SO4)2", "space_group": "P-3m1", "property": "refractive index and optical absorption", "method": {"name": "r²SCAN with spin–orbit coupling, by independent particles, with the shift that would give HSE06's gap without the coupling, and without excitons, local fields or phonons", "program": "dft", "known_error": "In our tests it missed 15 measured gaps of compounds of Tl, Pb or Bi by 0.4 eV on average, mostly too low, and eight refractive indices were 4% too high."}, "notes": ["Each transition is smeared by 0.1 eV, which limits how well an onset is placed.", "The remaining notes are on the crystal's structure and ground state.", "The gap in r²SCAN is typically 20 to 30% too narrow, by our tests.", "With spin–orbit coupling a gap in r²SCAN is usually too narrow, so it needn't be nearer the real one than the gap without."], "caution": "The crystal's structure or ground state is in some doubt; see the notes after the results.", "structure": {"cell": {"a": 5.437, "c": 8.027}, "sites": [["Tl", "1a", 0, 0, 0], ["Y", "1b", 0, 0, 0.5], ["S", "2d", "1/3", "2/3", 0.2627], ["O", "2d", "1/3", "2/3", 0.0826], ["O", "6i", 0.186, 0.814, 0.3293]], "relaxed_in": "r²SCAN", "starting_structure": "a calculated one, made by putting other elements into a structure from the Materials Project or the Crystallography Open Database and relaxing it with the learned potential PET-OMat"}, "values": {"refractive_index_at_long_wavelengths": 1.63, "electronic_permittivity": 2.65, "refractive_index_at_589_nm": 1.64, "refractive_index_at_589_nm_by_polarisation": {"across c": 1.64, "along c": 1.66}, "birefringence_at_long_wavelengths": 0.02, "birefringence_at_589_nm": 0.02, "abbe_number": 52, "onset_of_direct_absorption_at_1_per_μm_eV": 6.57, "onset_above_band_gap_eV": 0.24, "onset_of_direct_absorption_at_10_per_μm_eV": 6.86, "direct_absorption_at_589_nm_per_μm": 0, "efficiency_of_an_ideal_solar_cell_0.5_μm_thick_by_direct_absorption_percent": 0.0}, "ground_state": {"method": "r²SCAN", "program": "dft", "energy_above_hull_meV_per_atom": 23, "magnetic_order": "none"}, "notes_on_the_results": {"notes": ["Every transition is moved up by 1.12 eV, which without the coupling would make the least direct gap 6.65 eV, as in HSE06. The coupling narrows r²SCAN's least direct gap by 0.32 eV, to 5.21 eV, which the shift makes 6.33 eV. It narrows r²SCAN's band gap by 0.31 eV, and the same change turns the 6.64 eV in HSE06 into 6.33 eV.", "Some polarisation reaches 1 per μm at 6.55 eV, and at 6.74 eV all of them do, a spread of 0.19 eV. By axis, it is first reached at 6.55 eV across c and 6.74 eV along c.", "Up to 13 eV, the mean ε₂, smoothed by 0.1 eV, has peaks of 3.2 at 7.6 eV, 3.9 at 8.8 eV, 2.6 at 10.6 eV and 3.2 at 12.1 eV.", "Without the coupling, by the same functional and shift, absorption would reach 1 per μm at 6.92 eV, which is 0.28 eV above its band gap of 6.64 eV; the spread between polarisations would be 0.47 eV; the index at 589 nm would be 1.64; the Abbe number would be 54.1; a film's efficiency would be 0.0%.", "The remaining notes are on the crystal's structure and ground state.", "The crystal lies 23 meV per atom above another structure of this formula, one built by analogy with a form of TlBiS₂O₈, in space group C2/c."]}, "run_times": {"this_property": ["r²SCAN single point, 2 runs (12 atoms): 8 s (75 k-points) and 8 s (240 k-points) on 4 vCPUs (AMD EPYC).", "HSE06 single point with band energies (12 atoms, 36 k-points, bands at 3 k-points): 13 s on 16 vCPUs (Intel Xeon Platinum 8488C).", "r²SCAN+SOC single point with band energies (12 atoms, 75 k-points, with a search for the band edges over many further k-points): 8 s on 16 vCPUs (AMD EPYC).", "r²SCAN+SOC single point with independent-particle optics (12 atoms, 144 k-points, 9,216-point k-mesh for the optics, 184 bands): 8.5 min on 16 vCPUs (AMD EPYC).", "r²SCAN single point with independent-particle optics (12 atoms, 144 k-points, 9,216-point k-mesh for the optics, 92 bands): 45 s on 16 vCPUs (AMD EPYC).", "r²SCAN single point with independent-particle optics (12 atoms, 100 k-points, 92 bands, k·p interpolation between the k-points): 24 s on 4 vCPUs (AMD EPYC).", "Together these used 2.6 vCPU-hours."]}}